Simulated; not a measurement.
{"formula": "GdCd4O(BO3)3", "space_group": "Cm", "property": "band gap and magnetic moments under pressure", "method": {"name": "r²SCAN, from cells of slightly less and more volume with the shape and atoms relaxed, at 0 K", "program": "dft", "known_error": "In our tests of r²SCAN on nine mostly stiff crystals without moments, the gap's dE/d ln V was on average 1.0 eV from the measured one and its dE/dP 7 meV per GPa, though a soft crystal's error per GPa can be many times that, and those tests say nothing of a magnet's slopes."}, "notes": ["The remaining notes are on the crystal's structure and ground state.", "The gap in r²SCAN is typically 20 to 30% too narrow, by our tests.", "r²SCAN can choose the wrong magnetic order, or give one to a crystal that really has none."], "caution": "Some of these results are doubtful; see the notes after them.", "values": {"gap_slope_with_pressure_meV_per_GPa": 31.7, "gap_slope_with_log_volume_eV": -3.95, "least_direct_gap_slope_with_log_volume_eV": -4.66, "log_moment_slope_with_log_volume": 0.02, "hydrostatic_bulk_modulus_GPa": 125}, "structure": {"cell": {"a": 7.934, "b": 15.711, "c": 3.528, "beta": 100.12}, "sites": [["Gd", "2a", 0.0018, 0, -0.0058], ["Cd", "4b", 0.1435, 0.3874, 0.336], ["Cd", "4b", 0.2677, 0.1842, 0.6394], ["B", "2a", 0.3752, 0, 0.7082], ["B", "4b", 0.4579, 0.3036, 0.091], ["O", "2a", 0.2011, 0, 0.5849], ["O", "2a", 0.8224, 0, 0.4209], ["O", "4b", 0.0968, 0.1435, 0.0736], ["O", "4b", 0.298, 0.3255, 0.8963], ["O", "4b", 0.4614, 0.0764, 0.7691], ["O", "4b", 0.4797, 0.232, 0.3158]], "relaxed_in": "r²SCAN", "starting_structure": "a measured one from the Crystallography Open Database"}, "ground_state": {"method": "r²SCAN", "program": "dft", "energy_above_hull_meV_per_atom": 6, "band_gap_eV": 2.63, "magnetic_order": "antiferromagnetic"}, "notes_on_the_results": {"notes": ["With 2% less and more volume (steps of 0.02 in ln V), and the shape and atoms relaxed, in the same magnetic order, the pressure changes by +2.63 and −2.35 GPa, which is a bulk modulus of 125 GPa. Each 1% of volume changes a by 0.32%, b by 0.40% and c by 0.31%, and the angles too.", "The r²SCAN gap changes by +78 meV when squeezed and by −80 meV when stretched, so dE/d ln V is −3.95 eV and dE/dP is 31.7 meV per GPa.", "The least direct gap changes by +93 meV when squeezed and by −94 meV when stretched, so its dE/d ln V is −4.66 eV and its dE/dP is 37.4 meV per GPa.", "The integral of the spin density's size, which is 0.39 μB per atom, changes by −0.03% when squeezed and by +0.03% when stretched, so d ln m/d ln V is 0.02.", "A small strain leads to a lower energy, so the structure may be unstable, and these results are for it with its symmetry kept."]}, "run_times": {"this_property": ["r²SCAN relaxation in a fixed cell, 7 runs (36 atoms, 96 k-points, spin-polarised): from 82 s (3 steps) to 2.9 min (5 steps) on 16 vCPUs (AMD EPYC), summing to 14 min.", "r²SCAN single point with band energies, 3 runs (36 atoms, 96 k-points, spin-polarised): from 56 s (bands at 52 k-points) to 82 s (bands at 50 k-points) on 16 vCPUs (AMD EPYC), summing to 3.5 min.", "Together these used 4.7 vCPU-hours."]}}